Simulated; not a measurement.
{"formula": "Li3LaBi2S6", "space_group": "C2/m", "property": "effective masses", "method": {"name": "r²SCAN without spin–orbit coupling or phonons, as the bare bands' conductivity masses, averaged over each edge's carriers at 300 K", "program": "The DFT code and BoltzTraP2 26.3.1", "known_error": "Without spin–orbit coupling, masses in compounds of Tl, Pb, Bi, Po or At can be far off, and in our tests on two lead chalcogenides were about four times the measured ones or more."}, "notes": ["A carrier's mass is the harmonic mean over directions.", "The distance to the next band is the least at one k-point, among the states within 0.1 eV of the edge.", "Spin–orbit coupling on its heavy atoms can change the masses markedly.", "Coordinates of k are in the reciprocal axes of the conventional cell.", "The remaining notes are on the crystal's structure and ground state.", "Without spin–orbit coupling, the gap in r²SCAN of a compound of Pb, Bi or Po can be far wider than the real one, as it is in PbTe and Bi₂Te₃.", "With spin–orbit coupling a gap in r²SCAN is usually too narrow, so it needn't be nearer the real one than the gap without."], "values": {"electron_mass_mₑ": 0.71, "electron_masses_by_direction_mₑ": {"at 4° from the normal to the ab plane": 3.5, "across that direction": 0.51}, "electron_density_of_states_mass_mₑ": 1.5, "effective_density_of_conduction_states_at_300_K_per_cm3": 4.4e+19, "conduction_bottom_at": "near k = (0, 0, 0.17)", "distance_to_the_next_conduction_band_eV": 0.4, "hole_mass_mₑ": 0.6, "hole_masses_by_direction_mₑ": {"at 12° from a": 0.31, "at 12° from the normal to the ab plane": 0.98, "along b": 1.3}, "hole_density_of_states_mass_mₑ": 0.77, "effective_density_of_valence_states_at_300_K_per_cm3": 1.7e+19, "valence_top_at": "zone-boundary point k = (0, 1, 0)", "distance_to_the_next_valence_band_eV": 0.65}, "structure": {"cell": {"a": 6.966, "b": 12.155, "c": 6.679, "beta": 109.39}, "sites": [["Li", "2a", 0, 0, 0], ["Li", "4g", 0, 0.311, 0], ["La", "2d", 0, 0.5, 0.5], ["Bi", "4h", 0, 0.1646, 0.5], ["S", "4i", 0.2397, 0, 0.7581], ["S", "8j", 0.2472, 0.1693, 0.2403]], "relaxed_in": "r²SCAN", "starting_structure": "a calculated one from the Alexandria database"}, "ground_state": {"method": "r²SCAN", "program": "dft", "energy_above_hull_meV_per_atom": 19, "magnetic_order": "none"}, "run_times": {"this_property": ["r²SCAN single point with band energies, 5 runs (12 atoms, 36 k-points): from 12 s (bands at 256 k-points) to 26 s (bands at 320 k-points) on 16 vCPUs (Intel Xeon), summing to 93 s.", "r²SCAN single point with band energies (12 atoms, 36 k-points, bands at 1 k-point): 7 s on 4 vCPUs (Intel Xeon).", "BoltzTraP2, band interpolation and Boltzmann transport (12 atoms, 4 bands, 581 irreducible k-points): 5 s on 4 vCPUs (AMD EPYC).", "Together these used 26 vCPU-minutes."]}}